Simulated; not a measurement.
{"subject": "A substitution in water: the Si–O bond of C=C(C)C(=O)OC[Si:1](C)(C)[O:2]C, attacked in water by OH⁻, with 3 further water molecules", "context": "The etchant is met in TMAH, KOH and ammonia baths. Clusters and etchants are crossed systematically, so this needn't be a workable etch, and one step's rate isn't a film's etch rate.", "cluster_smiles": "C=C(C)C(=O)OC[Si:1](C)(C)[O:2]C", "etchant_smiles": "[OH-:3]", "numbered_atoms": "1 is the centre, 2 leaves it, and 3 or an atom like it attacks. Protons on N, O, S and halogens are free to move, so the names are of the starting forms.", "total_charge": -1, "method": {"search": "A learned potential (OrbMol-v2), with a correction for the solvent that we fitted to DFT, searched at random for the complexes, intermediates and saddles, with protons passing directly or by way of the other molecules. It kept only paths on which the named etchant breaks the named bond, though a water may bind the centre too, and which leave the cluster's other bonds whole. So an attack by another of the molecules, on another bond or on a capping group may be faster. Most of that search ran on a quicker network that we taught to copy the potential, which then refined the lowest. All structures are closed shells, so no path by way of radicals, or of the solid's own electrons and holes, was searched.", "structures_and_vibrations": "B3LYP-D4 in PySCF, in a C-PCM continuum of water with SMD's radii (but at least 2 Å for metals), then converged the lowest candidates, followed each saddle downhill to both its ends by relaxations in short steps, and gave the vibrations, by differences of its forces. Its basis is def2-SVP on H to F, and def2-TZVP on heavier atoms without the main groups' f functions, with diffuse functions on N, chalcogens and halogens. Every structure, vibration and energy here is from DFT or beyond. ", "energies": "Final energies are single points by PySCF, in the def2-TZVPD basis with density fitting, in SMD's continuum of water at 25 °C, with SMD18's radii for Br and I and at least 2 Å for each metal. Elements past Kr have def2's scalar-relativistic core potentials, and there is no other relativity, no spin–orbit coupling and no counterpoise correction. The second continuum is C-PCM, with 1.2 times the van der Waals radii (1.32 Å for H, and at least 2.4 Å for metals) and no surface tensions. The values in a vacuum are on the same structures. There most ions with two or more negative charges don't bind their last electrons, which only the basis holds in. CCSD(T) is a composite estimate of its basis limit in a vacuum, with ωB97M-V's solvation energy added: Hartree–Fock in quadruple zeta, MP2's correlation extrapolated from triple and quadruple zeta (both by PySCF), and Psi4's DLPNO-CCSD(T) less its local MP2 in triple zeta, with its normal cut-offs, but for a tight one on pairs and looser ones on triples. The bases are jun-cc-pV(n+d)Z for H, B to F and Al to Cl, cc-pwCVnZ for the d block, and aug-cc-pwCVnZ less its highest diffuse shell for the heavier p block, with core potentials from Cu on. The d block's outer cores and the heavier p block's d shells are correlated, and other cores are frozen. On 14 small reactions of ours, the local approximation was 0.014 eV (0.6% of their mean size) from canonical CCSD(T) on average, and at most 0.04 eV (3%), and bound every complex a little too weakly.", "charges_and_bond_orders": "Charges, Wiberg's bond orders (both in intrinsic atomic orbitals) and frontier levels are ωB97M-V's in SMD. Atoms are numbered by their lines in that point's own structure, and angles are in degrees.", "free_energies": "A free energy adds to each method's energy the zero-point and thermal terms of a rigid rotor and harmonic oscillator, with Grimme's free-rotor entropy for soft modes, at 1 mol/L. Each state is the lowest arrangement that was found for it, with no symmetry number or entropy of conformers, so values are for one bond. Changes of conformer and of hydrogen bonds, the moves of protons away from an intermediate's centre or within the reactants' and products' complexes, and a metal's uptake of water are all taken to be fast.", "barriers_and_rates": "The barrier is the largest rise in free energy along the path, from the separate reactants, their complex, or any intermediate that is reached before that rise's top. B3LYP-D4, with estimated thermal terms, judges which minima off the path are so reached. But where such a minimum seemed deep enough to raise the barrier, and its way in lay within about 30 kJ/mol of that top, ωB97M-V at 25 °C settles it for all methods. Every method's barrier is along the path that is lowest by ωB97M-V, which needn't be its own lowest. Rates are Eyring's, with no tunnelling or recrossing. The continuum is that of pure water at 25 °C at every temperature, which is a rough stand-in for a hot or concentrated bath, and its own entropy is counted in the energy. Bringing molecules together costs a gas's entropy here, so a barrier from the separate reactants probably grows too fast with temperature, by roughly 15 kJ/mol in 100 K, and these rates give no reliable activation energy."}, "known_errors": "These calculations missed their check against measurements, in every method. On 31 measured rates of molecules in water, ωB97M-V's barriers are 13 kJ/mol (17%) off on average, which is over a hundredfold in rate. It orders 49 of 53 clearly different pairs of molecules' rates rightly, but its differences are about as far off as the measured ones are large. Against 19 etch rates of Si, Ge and their compounds, each taken as one site's barrier, it's 27 kJ/mol (30%) off, and orders only 16 of 21 clear pairs rightly, so it doesn't predict selectivities. Its 22 activation energies are 30 kJ/mol (51%) too low on average. No molecule tested an oxidation, fluoride's attack on Si, or any bond of Si or Ge but Si–O, and nothing tested HfO₂, ZrO₂, a low-k film or any III–V compound but AlN. For Si–O bonds, ωB97M-V's barriers are 13 kJ/mol (19%) too high on average for four methylsiloxanes with H₃O⁺ and OH⁻, but 30 (30%) too low against six etch rates of silica. Water's own path also runs in such a bath, so a barrier above water's doesn't mean that this etchant slows the step. In our own tests, three new searches in place of the one, with an earlier and less thorough way of following them up, moved 102 barriers by 4 kJ/mol (6%) on average, 13 of them by over 10, and by at most 26. Converging and vibrating the structures again in a triple-zeta basis on every atom moved 21 smaller cases' barriers by 1.2 kJ/mol (1.4%) on average, and by at most 4. The forces leave out the grid's response. Adding it, on a finer grid, moved 34 structures' free energies by 0.3 kJ/mol on average (0.4% of a typical barrier), and by at most 3.", "separate_reactants": {"about": "The zero of every level is the cluster alone at 1 mol/L, and the etchant together with its waters at 1 mol/L, each in the continuum.", "cluster": {"centre": "Si8", "centre's_charge": 1.57, "centre's_neighbours": [{"atoms": "Si8–O11", "group": "O(C), which leaves", "length_ang": 1.667, "bond_order": 0.74, "charge": -0.75, "hydrogen_bonds_accepted": 0}, {"atoms": "Si8–C7", "group": "CH₂(O)", "length_ang": 1.898, "bond_order": 0.77, "charge": -0.47, "angle_from_the_leaving_atom": 109}, {"atoms": "Si8–C9", "group": "CH₃", "length_ang": 1.861, "bond_order": 0.83, "charge": -0.92, "angle_from_the_leaving_atom": 111}, {"atoms": "Si8–C10", "group": "CH₃", "length_ang": 1.856, "bond_order": 0.86, "charge": -0.9, "angle_from_the_leaving_atom": 106}], "highest_filled_eV": -9.614, "lowest_empty_eV": 0.782}, "etchant_with_its_waters": {"molecules": "OH⁻ + 3 H₂O", "highest_filled_eV": -9.85}}, "mechanism": "associative: the centre takes a new group, and the bond breaks afterwards", "lowest_path_found": [{"point": "the reactants' complex", "molecules": "SiC₈H₁₆O₃ + OH⁻ + 3 H₂O", "free_energy_at_25_C_kJ_per_mol": {"ωB97M-V": 26.0, "PBE0-D3(BJ)": 28.6, "r²SCAN-D4": 24.8, "LC-ωPBE-D3(BJ)": 32.1, "ωB97M-V in C-PCM": 33.0}, "energy_without_thermal_terms_by_ωB97M-V_kJ_per_mol": -40.7, "centre": "Si8", "centre's_charge": 1.57, "centre's_neighbours": [{"atoms": "Si8–O11", "group": "O(C), which leaves", "length_ang": 1.681, "bond_order": 0.7, "charge": -0.71, "hydrogen_bonds_accepted": 2}, {"atoms": "Si8–C7", "group": "CH₂(O)", "length_ang": 1.884, "bond_order": 0.8, "charge": -0.46, "angle_from_the_leaving_atom": 104}, {"atoms": "Si8–C9", "group": "CH₃", "length_ang": 1.858, "bond_order": 0.84, "charge": -0.91, "angle_from_the_leaving_atom": 110}, {"atoms": "Si8–C10", "group": "CH₃", "length_ang": 1.858, "bond_order": 0.85, "charge": -0.91, "angle_from_the_leaving_atom": 110}]}, {"point": "saddle 1", "what": "Between the two ends of its descents, Si8–O13 forms.", "unstable_mode_per_cm": "57i", "that_mode_mostly_changes": ["Si8–O13"], "free_energy_at_25_C_kJ_per_mol": {"ωB97M-V": 51.5, "PBE0-D3(BJ)": 60.7, "r²SCAN-D4": 51.5, "LC-ωPBE-D3(BJ)": 61.3, "ωB97M-V in C-PCM": 54.5}, "energy_without_thermal_terms_by_ωB97M-V_kJ_per_mol": -16.7, "centre": "Si8", "centre's_charge": 1.51, "centre's_neighbours": [{"atoms": "Si8–O11", "group": "O(C), which leaves", "length_ang": 1.706, "bond_order": 0.66, "charge": -0.77, "hydrogen_bonds_accepted": 0}, {"atoms": "Si8–C7", "group": "CH₂(O)", "length_ang": 1.917, "bond_order": 0.77, "charge": -0.44, "angle_from_the_leaving_atom": 102}, {"atoms": "Si8–C9", "group": "CH₃", "length_ang": 1.876, "bond_order": 0.84, "charge": -0.89, "angle_from_the_leaving_atom": 103}, {"atoms": "Si8–C10", "group": "CH₃", "length_ang": 1.869, "bond_order": 0.85, "charge": -0.88, "angle_from_the_leaving_atom": 101}, {"atoms": "Si8–O13", "group": "OH", "length_ang": 2.647, "bond_order": 0.12, "charge": -0.92, "hydrogen_bonds_accepted": 2, "angle_from_the_leaving_atom": 174}]}, {"point": "intermediate 1", "what": "an adduct", "molecules": "SiC₈H₁₇O₄⁻ + 3 H₂O", "free_energy_at_25_C_kJ_per_mol": {"ωB97M-V": 38.7, "PBE0-D3(BJ)": 52.5, "r²SCAN-D4": 43.0, "LC-ωPBE-D3(BJ)": 51.1, "ωB97M-V in C-PCM": 41.1}, "energy_without_thermal_terms_by_ωB97M-V_kJ_per_mol": -38.4, "centre": "Si8", "centre's_charge": 1.5, "centre's_neighbours": [{"atoms": "Si8–O11", "group": "O(C), which leaves", "length_ang": 1.835, "bond_order": 0.49, "charge": -0.74, "hydrogen_bonds_accepted": 1}, {"atoms": "Si8–C7", "group": "CH₂(O)", "length_ang": 1.937, "bond_order": 0.75, "charge": -0.45, "angle_from_the_leaving_atom": 93}, {"atoms": "Si8–C9", "group": "CH₃", "length_ang": 1.889, "bond_order": 0.81, "charge": -0.88, "angle_from_the_leaving_atom": 92}, {"atoms": "Si8–C10", "group": "CH₃", "length_ang": 1.9, "bond_order": 0.81, "charge": -0.88, "angle_from_the_leaving_atom": 94}, {"atoms": "Si8–O13", "group": "OH", "length_ang": 1.911, "bond_order": 0.43, "charge": -0.91, "hydrogen_bonds_accepted": 1, "angle_from_the_leaving_atom": 174}]}, {"point": "saddle 2", "what": "Between the two ends of its descents, Si8–O11 breaks.", "unstable_mode_per_cm": "79i", "that_mode_mostly_changes": ["Si8–O11"], "free_energy_at_25_C_kJ_per_mol": {"ωB97M-V": 45.6, "PBE0-D3(BJ)": 54.0, "r²SCAN-D4": 44.2, "LC-ωPBE-D3(BJ)": 56.1, "ωB97M-V in C-PCM": 48.7}, "energy_without_thermal_terms_by_ωB97M-V_kJ_per_mol": -22.5, "centre": "Si8", "centre's_charge": 1.52, "centre's_neighbours": [{"atoms": "Si8–O11", "group": "O(C), which leaves", "length_ang": 2.459, "bond_order": 0.16, "charge": -0.72, "hydrogen_bonds_accepted": 2}, {"atoms": "Si8–C7", "group": "CH₂(O)", "length_ang": 1.912, "bond_order": 0.77, "charge": -0.44, "angle_from_the_leaving_atom": 76}, {"atoms": "Si8–C9", "group": "CH₃", "length_ang": 1.875, "bond_order": 0.83, "charge": -0.89, "angle_from_the_leaving_atom": 85}, {"atoms": "Si8–C10", "group": "CH₃", "length_ang": 1.87, "bond_order": 0.85, "charge": -0.88, "angle_from_the_leaving_atom": 82}, {"atoms": "Si8–O13", "group": "OH", "length_ang": 1.729, "bond_order": 0.64, "charge": -0.94, "hydrogen_bonds_accepted": 0, "angle_from_the_leaving_atom": 175}]}, {"point": "the products' complex", "molecules": "SiC₇H₁₃O₃⁻ + CH₄O + 3 H₂O", "free_energy_at_25_C_kJ_per_mol": {"ωB97M-V": -0.8, "PBE0-D3(BJ)": -2.7, "r²SCAN-D4": -7.5, "LC-ωPBE-D3(BJ)": 5.4, "ωB97M-V in C-PCM": -1.9}, "energy_without_thermal_terms_by_ωB97M-V_kJ_per_mol": -75.7, "centre": "Si8", "centre's_charge": 1.56, "centre's_neighbours": [{"atoms": "Si8–O11", "group": "OH(C), which leaves", "length_ang": 3.733, "bond_order": 0, "charge": -0.71, "hydrogen_bonds_accepted": 0}, {"atoms": "Si8–C7", "group": "CH₂(O)", "length_ang": 1.912, "bond_order": 0.73, "charge": -0.47}, {"atoms": "Si8–C9", "group": "CH₃", "length_ang": 1.874, "bond_order": 0.8, "charge": -0.92}, {"atoms": "Si8–C10", "group": "CH₃", "length_ang": 1.875, "bond_order": 0.8, "charge": -0.92}, {"atoms": "Si8–O13", "group": "O", "length_ang": 1.62, "bond_order": 0.9, "charge": -1.01, "hydrogen_bonds_accepted": 3}]}], "barrier": {"at_25_C_kJ_per_mol": {"ωB97M-V": 51.5, "PBE0-D3(BJ)": 60.7, "r²SCAN-D4": 51.5, "LC-ωPBE-D3(BJ)": 61.3, "ωB97M-V in C-PCM": 54.5}, "range_over_the_methods_kJ_per_mol": 9.8, "that_range_as_percent_of_ωB97M-V's_barrier": 19, "by_ωB97M-V_it_runs": "from the separate reactants to saddle 1", "its_parts_by_ωB97M-V_kJ_per_mol": {"energy_in_a_vacuum": -62.6, "the_continuum": 45.9, "zero_point_energy": 9.8, "thermal_enthalpy": -2.3, "minus_T_times_entropy": 60.6}, "the_same_rise_by_the_structures'_B3LYP-D4_kJ_per_mol": 64.3}, "rates": [{"celsius": 25, "barrier_by_ωB97M-V_kJ_per_mol": 51.5, "log10_of_the_rate_per_second_with_1_mol_per_L_of_etchant": {"ωB97M-V": 3.8, "PBE0-D3(BJ)": 2.2, "r²SCAN-D4": 3.8, "LC-ωPBE-D3(BJ)": 2.1, "ωB97M-V in C-PCM": 3.2}, "log10_of_the_dilute_rate_constant_from_the_separate_reactants_by_ωB97M-V_L_per_mol_s": 3.8}, {"celsius": 80, "barrier_by_ωB97M-V_kJ_per_mol": 62.7, "log10_of_the_rate_per_second_with_1_mol_per_L_of_etchant": {"ωB97M-V": 3.6, "PBE0-D3(BJ)": 2.2, "r²SCAN-D4": 3.6, "LC-ωPBE-D3(BJ)": 2.1, "ωB97M-V in C-PCM": 3.1}}], "net_reaction": {"about": "That bond's reaction with the neutral reagent, between separate molecules in the continuum with no explicit water, each at 1 mol/L but for water, which is pure. Against eight measured equilibria, ωB97M-V's net reactions are 28 kJ/mol (109%) too favourable for the four in which HF replaces a borate's OH, and 6 (47%) off on average for the rest.", "smiles": "C=C(C)C(=O)OC[Si](C)(C)OC + O >> C=C(C)C(=O)OC[Si](C)(C)O + CO", "free_energy_at_25_C_kJ_per_mol": {"ωB97M-V": -11.1, "PBE0-D3(BJ)": -10.8, "r²SCAN-D4": -11.6, "LC-ωPBE-D3(BJ)": -10.3, "CCSD(T)": -9.4, "ωB97M-V in C-PCM": -12.8}, "energy_without_thermal_terms_by_ωB97M-V_kJ_per_mol": -2.1}, "starts_in_the_search": 8880, "series": ["C=C(C)C(=O)OC[Si:1](C)(C)[O:2]C with each etchant"], "structures_ang": {"the separate cluster": ["C -2.477 1.281 2.018", "C -2.303 -0.032 1.788", "C -2.760 -1.109 2.733", "C -1.607 -0.509 0.555", "O -1.348 -1.688 0.354", "O -1.301 0.460 -0.305", "C -0.501 0.158 -1.480", "Si 1.333 0.512 -1.142", "C 2.275 0.177 -2.710", "C 1.517 2.249 -0.513", "O 1.848 -0.477 0.097", "C 2.083 -1.876 -0.036", "H -2.124 2.040 1.318", "H -2.977 1.623 2.928", "H -3.459 -1.801 2.236", "H -1.907 -1.714 3.082", "H -3.260 -0.670 3.607", "H -0.875 0.830 -2.266", "H -0.684 -0.878 -1.801", "H 2.138 -0.863 -3.049", "H 1.928 0.846 -3.515", "H 3.354 0.351 -2.563", "H 0.952 2.392 0.422", "H 1.134 2.966 -1.258", "H 2.575 2.487 -0.319", "H 2.969 -2.069 -0.665", "H 2.261 -2.296 0.964", "H 1.216 -2.391 -0.482"], "the reactants' complex": ["C -2.927 0.975 -1.716", "C -3.088 1.167 -0.396", "C -4.426 1.346 0.266", "C -1.908 1.209 0.515", "O -2.006 1.386 1.725", "O -0.737 1.035 -0.093", "C 0.473 1.061 0.701", "Si 1.946 0.760 -0.434", "C 3.516 0.996 0.532", "C 1.859 1.842 -1.941", "O 1.789 -0.854 -0.875", "C 2.611 -1.484 -1.862", "O -0.773 -2.171 -0.885", "O -1.417 -0.875 3.505", "O 1.740 -2.487 1.510", "O -0.883 -2.699 1.708", "H -1.940 0.847 -2.164", "H -3.794 0.943 -2.381", "H -4.598 0.566 1.025", "H -5.233 1.299 -0.478", "H -4.482 2.316 0.786", "H 0.411 0.296 1.491", "H 0.560 2.042 1.197", "H 4.393 0.725 -0.079", "H 3.627 2.049 0.837", "H 3.523 0.370 1.439", "H 0.933 1.660 -2.509", "H 1.878 2.903 -1.643", "H 2.717 1.662 -2.610", "H 2.330 -2.545 -1.916", "H 2.458 -1.022 -2.851", "H 3.677 -1.410 -1.592", "H 0.069 -1.678 -0.934", "H -1.569 -0.076 2.971", "H -1.232 -1.602 2.820", "H 1.817 -1.954 0.696", "H 0.743 -2.610 1.618", "H -1.199 -3.588 1.924", "H -0.859 -2.400 0.093"], "saddle 1": ["C -0.524 3.448 -2.759", "C -1.093 2.319 -2.307", "C -2.558 2.009 -2.450", "C -0.218 1.324 -1.614", "O 0.991 1.460 -1.444", "O -0.889 0.262 -1.196", "C -0.197 -0.735 -0.390", "Si 0.186 -0.132 1.389", "C -0.752 -1.032 2.741", "C 1.975 0.276 1.743", "O -0.517 1.423 1.389", "C -1.918 1.642 1.429", "O 1.228 -2.548 1.103", "O 3.234 -0.210 -1.986", "O 3.144 -2.543 -0.548", "O -0.797 -4.116 0.818", "H -1.122 4.211 -3.266", "H 0.544 3.637 -2.633", "H -3.031 1.871 -1.465", "H -3.073 2.824 -2.977", "H -2.713 1.074 -3.012", "H -0.883 -1.589 -0.377", "H 0.719 -1.038 -0.910", "H -1.638 -1.547 2.334", "H -1.103 -0.313 3.499", "H -0.129 -1.785 3.243", "H 2.098 1.357 1.916", "H 2.327 -0.258 2.640", "H 2.623 -0.017 0.905", "H -2.296 1.609 2.466", "H -2.476 0.895 0.839", "H -2.139 2.636 1.009", "H 1.588 -2.684 1.990", "H 2.432 0.296 -1.752", "H 3.168 -1.050 -1.467", "H 3.016 -3.319 -1.112", "H 2.351 -2.563 0.138", "H -1.560 -3.608 1.128", "H 0.003 -3.485 0.945"], "intermediate 1": ["C -0.562 2.839 -2.799", "C -1.185 1.746 -2.330", "C -2.673 1.541 -2.406", "C -0.350 0.681 -1.692", "O 0.879 0.698 -1.654", "O -1.077 -0.294 -1.179", "C -0.426 -1.338 -0.410", "Si 0.231 -0.888 1.356", "C 1.976 -0.205 1.590", "C -0.754 -1.389 2.902", "O -0.489 0.799 1.293", "C -1.878 1.015 1.371", "O 0.914 -2.669 1.235", "O 0.641 3.098 0.698", "O 2.821 -3.270 -0.429", "O 2.994 -1.106 -2.143", "H -1.128 3.649 -3.266", "H 0.522 2.952 -2.722", "H -3.111 1.440 -1.401", "H -3.152 2.390 -2.914", "H -2.919 0.619 -2.957", "H -1.191 -2.121 -0.328", "H 0.401 -1.744 -1.009", "H 2.445 -0.686 2.466", "H 2.014 0.884 1.735", "H 2.604 -0.457 0.720", "H -1.091 -0.528 3.500", "H -1.651 -1.965 2.615", "H -0.155 -2.043 3.557", "H -2.206 1.202 2.412", "H -2.461 0.156 0.993", "H -2.161 1.894 0.765", "H 1.181 -2.998 2.104", "H 1.006 3.430 1.530", "H 0.256 2.199 0.931", "H 2.519 -4.061 -0.898", "H 2.072 -3.043 0.221", "H 2.921 -1.881 -1.537", "H 2.223 -0.546 -1.921"], "saddle 2": ["C 2.353 1.912 -3.298", "C 2.864 1.616 -2.092", "C 4.184 2.138 -1.596", "C 2.113 0.745 -1.139", "O 2.498 0.550 0.012", "O 1.015 0.201 -1.638", "C 0.109 -0.520 -0.752", "Si -1.033 0.638 0.253", "C -2.758 0.834 -0.454", "C -0.782 0.767 2.101", "O -1.789 -1.619 0.872", "C -2.210 -2.563 -0.070", "O -0.355 2.182 -0.129", "O 0.013 -2.652 2.327", "O 2.378 -1.262 2.199", "O -3.835 -1.018 2.330", "H 2.900 2.560 -3.988", "H 1.386 1.526 -3.625", "H 4.862 1.310 -1.330", "H 4.051 2.746 -0.686", "H 4.668 2.756 -2.364", "H -0.482 -1.140 -1.436", "H 0.690 -1.187 -0.103", "H -3.316 -0.104 -0.561", "H -3.339 1.511 0.195", "H -2.695 1.315 -1.446", "H -1.343 1.640 2.473", "H 0.284 0.953 2.308", "H -1.098 -0.116 2.668", "H -1.368 -3.173 -0.460", "H -2.693 -2.090 -0.951", "H -2.950 -3.275 0.353", "H -0.383 2.425 -1.065", "H 0.133 -3.551 1.990", "H -0.728 -2.228 1.727", "H 2.324 -0.673 1.422", "H 1.518 -1.751 2.212", "H -3.018 -1.226 1.749", "H -4.169 -0.177 1.988"], "the products' complex": ["C -3.525 0.513 0.854", "C -2.636 1.520 0.907", "C -2.911 2.901 0.383", "C -1.272 1.309 1.483", "O -0.422 2.195 1.500", "O -1.069 0.092 1.966", "C 0.258 -0.323 2.404", "Si 1.037 -1.454 1.073", "C 2.768 -1.841 1.677", "C 0.008 -3.020 1.018", "O 2.467 -1.539 -2.373", "C 2.255 -0.599 -3.414", "O 1.028 -0.690 -0.356", "O -0.221 2.137 -2.509", "O -1.189 -0.377 -1.712", "O 1.681 1.848 -0.448", "H -3.291 -0.483 1.234", "H -4.516 0.672 0.420", "H -2.789 3.657 1.177", "H -2.203 3.163 -0.419", "H -3.933 2.968 -0.014", "H 0.869 0.566 2.617", "H 0.098 -0.865 3.348", "H 2.750 -2.311 2.676", "H 3.273 -2.537 0.986", "H 3.379 -0.926 1.741", "H 0.415 -3.727 0.275", "H -0.006 -3.527 1.997", "H -1.034 -2.798 0.734", "H 2.838 -0.910 -4.295", "H 2.583 0.416 -3.125", "H 1.191 -0.544 -3.709", "H 1.925 -1.248 -1.578", "H -0.659 1.276 -2.319", "H 0.498 2.156 -1.837", "H -0.360 -0.526 -1.149", "H -1.896 -0.201 -1.074", "H 1.482 0.859 -0.412", "H 1.129 2.197 0.273"]}, "run_times": ["search by a learned potential (OrbMol-v2) plus a model of solvation (39 atoms): 1,616 s on 32 vCPUs (AMD EPYC).", "convergence of saddles, with the descents to their ends, by B3LYP-D4 in C-PCM water, in PySCF, 2 runs (39 atoms): 1,335 to 1,483 s each on 16 vCPUs (AMD EPYC).", "relaxation of the lowest candidates by B3LYP-D4 in C-PCM water, in PySCF, 3 runs (39 atoms): 744 to 948 s each on 16 vCPUs (AMD EPYC).", "vibrations by B3LYP-D4 in C-PCM water, in PySCF, 5 runs (39 atoms): 1,229 to 1,859 s each on 32 vCPUs (AMD EPYC, Intel Xeon).", "search by a learned potential (OrbMol-v2) plus a model of solvation, 3 runs (11 to 28 atoms): 109 to 695 s each on 16 vCPUs (AMD EPYC).", "relaxation of the lowest candidates by B3LYP-D4 in C-PCM water, in PySCF, 2 runs (25 to 28 atoms): 295 to 396 s each on 8 vCPUs (Intel Xeon).", "vibrations by B3LYP-D4 in C-PCM water, in PySCF, 2 runs (25 to 28 atoms): 526 to 702 s each on 16 vCPUs (AMD EPYC).", "relaxation of the lowest candidates by B3LYP-D4 in C-PCM water, in PySCF, 3 runs (3 to 11 atoms): 15 to 108 s each on 4 vCPUs (AMD EPYC).", "vibrations by B3LYP-D4 in C-PCM water, in PySCF, 3 runs (3 to 11 atoms): 7 to 101 s each on 4 vCPUs (AMD EPYC).", "search by a learned potential (OrbMol-v2) plus a model of solvation, 2 runs (3 to 6 atoms): 10 to 13 s each on 4 vCPUs (AMD EPYC).", "def2-TZVPD single points in PySCF, in four functionals in SMD water, and in ωB97M-V also in C-PCM and a vacuum, 5 runs (39 atoms): 1,187 to 1,583 s each on 8 vCPUs (AMD EPYC).", "def2-TZVPD single points in PySCF, in four functionals in SMD water, and in ωB97M-V also in C-PCM and a vacuum, 5 runs (3 to 28 atoms): 18 to 953 s each on 4 vCPUs (AMD EPYC, Intel Xeon)."]}